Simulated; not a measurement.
{"formula": "Pd6BP", "space_group": "P-31c", "property": "optical response and colour of a metal", "method": {"name": "r²SCAN", "program": "dft", "known_error": "In our tests on 21 metals, its reflectance near 633 nm missed the measured one by 4 percentage points in the median, but by 19 to 28 in copper, TiN and AuAl₂, and in an earlier test by 38 in VN."}, "notes": ["The spectrum is that of independent particles, without local fields or spin–orbit coupling. The free electrons' damping isn't calculated, but taken as 0.1 eV. The transitions between bands are smeared by 0.1 eV, and their lifetimes, which would smooth peaks and dips, are left out.", "A reflectance is a flat surface's at normal incidence, and the colour is that of its mirror reflection in daylight. They and ε are means over polarisations. The film is free-standing and has that mean ε, and the sunlight is AM1.5G. The sphere is far smaller than the wavelength, and a value for a range is a mean over photon energy.", "The lowest plasmon is taken as the first energy at which ε₁ rises through zero with an ε₂ under 2, or under 5 if that zero is sharp."], "structure": {"cell": {"a": 5.262, "c": 9.622}, "sites": [["Pd", "12i", 0.0356, 0.3462, 0.6206], ["B", "2b", 0, 0, 0], ["P", "2c", "1/3", "2/3", 0.25]], "relaxed_in": "r²SCAN", "starting_structure": "a calculated one from the Alexandria database"}, "values": {"unscreened_plasma_energy_of_free_electrons_eV": 3.11, "polarisation_of_plasmon_and_onset": "none, as they are those of the mean ε", "lowest_plasmon_eV": null, "interband_onset_eV": null, "reflectance_percent": {"450 nm": 46, "550 nm": 47, "633 nm": 54, "650 nm": 55}, "permittivity_at_633_nm": {"ε1": -3.1, "ε2": 16}, "interband_ε2": {"0.5 eV": 76, "0.75 eV": 48, "1 eV": 30, "1.25 eV": 29, "1.5 eV": 26, "2 eV": 15, "3 eV": 11, "5 eV": 7.5}, "plasmonic_quality_−ε1/ε2_at_633_nm": 0.19, "colour_CIELAB": {"L*": 75, "a*": 5, "b*": 2, "C*": 6}, "sunlight_absorbed_by_an_opaque_piece_percent": 44, "daylight_through_a_10_nm_film_percent": 32, "width_of_hyperbolic_range_eV": 0.0, "absorption_of_a_small_sphere_in_water_um2_per_um3": {"400 to 700 nm": 19, "700 to 1350 nm": 5.5}, "mean_interband_ε2_from_800_to_2500_nm": 38}, "ground_state": {"method": "r²SCAN", "program": "dft", "energy_above_hull_meV_per_atom": 35, "magnetic_order": "none"}, "notes_on_the_results": {"notes": ["The mean ε₁ first rises through zero at 2.28 eV, but with an ε₂ of 13 that is too damped to count as a plasmon. The mean ε has no plasmon up to 24 eV.", "The mean ε₂ of the transitions between bands is already over 1 at 0.3 eV, the lowest energy that is looked at, so no onset is given.", "At 633 nm, depending on the polarisation, it reflects 53% across c and 56% along c, a contrast of 3 points.", "The absorption of a small sphere of it in water has no strong, clear peak between 0.5 and 5 eV, but rises to 62 μm² per μm³ by 5 eV. The sphere's plasmon needs ε₁ near −3.5 and a small ε₂.", "From 0.86 eV to 1.40 eV, ε₁ is negative for one polarisation and positive for another, and that is the widest of several such stretches. But to count as hyperbolic it has to be larger in size than ε₂ in both, and no such range is 0.05 eV wide. Within that stretch it comes nearest at 1.08 eV, where ε is −7.3 + 29i across c and 7.3 + 35i along c."]}, "run_times": {"this_property": ["r²SCAN single point with independent-particle optics (16 atoms, 320 k-points, 248 bands, k·p interpolation between the k-points): 4.5 min on 4 vCPUs (Intel Xeon)."]}}